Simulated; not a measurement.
{"formula": "La2SiO4Se", "space_group": "Pbcm", "property": "elastic stiffness", "method": {"name": "r²SCAN, from the stresses under strains of about 1% with the atoms relaxed, at 0 K", "program": "dft", "known_error": "In our tests of r²SCAN on semiconductors and insulators without moments, the bulk modulus was typically 6% from the measured one (167 crystals), and the shear modulus 4%, mostly too high (57)."}, "notes": ["The constants are the independent ones, in Voigt's notation, with x along a and y in the plane of a and b.", "The first three moduli are a polycrystal's, as Hill's means of Reuss's and Voigt's bounds, and they give the sound speeds and the Debye temperature. The hydrostatic bulk modulus is a single crystal's, in the limit of zero pressure. The minimum conductivity is Cahill's estimate of what vibrations alone would carry in the same solid fully disordered, at high temperature, and isn't the crystal's.", "An elastically stable crystal can still have unstable vibrations.", "The remaining notes are on the crystal's structure and ground state.", "The gap in r²SCAN is typically 20 to 30% too narrow, by our tests."], "structure": {"cell": {"a": 6.303, "b": 7.346, "c": 11.221}, "sites": [["La", "4c", 0.1067, 0.25, 0], ["La", "4d", 0.3754, 0.5381, 0.25], ["Si", "4c", 0.6114, 0.25, 0], ["O", "8e", 0.2341, 0.5789, 0.0325], ["O", "8e", 0.4529, 0.2313, 0.6154], ["Se", "4d", 0.0803, 0.8989, 0.25]], "relaxed_in": "r²SCAN", "starting_structure": "a calculated one from the Materials Project"}, "values": {"bulk_modulus_GPa": 104, "shear_modulus_GPa": 49.6, "young_modulus_GPa": 128, "poisson_ratio": 0.29, "elastically_stable": true, "elastic_constants_GPa": {"C11": 200, "C12": 76.5, "C13": 52.8, "C22": 166, "C23": 66.6, "C33": 178, "C44": 50.0, "C55": 43.1, "C66": 42.4}, "density_g_per_cm3": 5.74, "hydrostatic_bulk_modulus_GPa": 104, "bulk_modulus_bounds_GPa": [104, 104], "shear_modulus_bounds_GPa": [48.9, 50.3], "universal_anisotropy_index": 0.15, "bulk_over_shear_modulus": 2.09, "young_moduli_along_x_y_z_GPa": [161, 124, 148], "linear_compressibilities_along_x_y_z_per_TPa": [2.8, 3.29, 3.56], "longitudinal_sound_speed_km_per_s": 5.44, "transverse_sound_speed_km_per_s": 2.94, "mean_sound_speed_km_per_s": 3.28, "debye_temperature_K": 386, "minimum_lattice_thermal_conductivity_W_per_m_K": 0.98}, "measured": ["Measured: density 5.813 g/cm³ (orthorhombic, single crystal, 111 K, calculated from X-ray cell)."], "ground_state": {"method": "r²SCAN", "program": "dft", "energy_above_hull_meV_per_atom": 0, "magnetic_order": "none"}, "run_times": {"this_property": ["r²SCAN relaxation in a fixed cell for the elastic constants, 2 runs (32 atoms, 36 k-points, 5 steps): 4 s each on one H100 GPU.", "r²SCAN relaxation in a fixed cell for the elastic constants, 4 runs (32 atoms, 36 k-points, 5 steps): 55 s to 3.2 min each on 4 vCPUs, summing to 8.0 min.", "r²SCAN relaxation in a fixed cell for the elastic constants (32 atoms, 36 k-points, 1 step): 21 s on 16 vCPUs (AMD EPYC).", "Together these used 37 vCPU-minutes and 8 s of an H100."]}}